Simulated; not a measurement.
{"molecule": "NiF(dmap)", "what": "How (1-dimethylamino-2-propoxo)fluoronickel ionises, takes up an electron and breaks into ions, in the gas", "formula": "C5H12FNNiO", "ligands": {"dmap": "1-dimethylamino-2-propoxo"}, "about": "Each species is calculated as one molecule in vacuum, in its lowest form found. Molecules are chosen to fill series, and some have never been made.", "series": ["The ions of Ni(dmap)X, in the gas", "The ions of NiFX, in the gas", "The ions of NiF₂₋ₙ(dmap)ₙ, in the gas", "Ions by the loss of X from Ni(dmap)X, in the gas", "Ions by the loss of F from NiFX, in the gas", "Ions by the loss of dmap from Ni(dmap)X, in the gas", "Ions by the loss of X from NiFX, in the gas"], "method": {"program": "PySCF 2.15.1, with density fitting. Our own code converges most of its orbitals, by direct minimisation, moves the atoms, and does some of its sums in a faster order.", "structures": "Relaxed in ωB97X-D3(BJ) and def2-TZVP (def2-SVP on C and H past 12 atoms), with core potentials beyond Kr, and with diffuse s and p functions for an anion. Differences of its forces gave the harmonic vibrations. Hirshfeld's charges and spins rest on spherical, spin-restricted Hartree–Fock atoms in their ground configurations, with fractional fillings.", "search": "A neutral's shapes, conformers and spins were searched with the learned potential OrbMol-v2, and then with DFT. Each ion was relaxed in its likely spins, first in def2-SVP, from the neutral's structure, from forms that the potential proposed and, with up to 8 atoms, from stretched and bent ones. dmap⁺ also started with a hydrogen moved on to the radical's N, O or S. An ion is given in the lowest form that any start reached, even if its bonds changed. Other isomers weren't searched for, and may lie lower.", "energies": "Differences of single points on those structures, with all electrons and scalar relativity (X2C), in x2c-TZVPPall with diffuse s, p and d functions (on H, x2c-TZVPall with a diffuse s). Each electronic state is the lowest found in ωB97X-D3(BJ), and the other methods start from it. Open shells are unrestricted, and so is a singlet where that was found to lower it. The main method is ωB97M-V, whose VV10 term is added after convergence, and B2GP-PLYP is a double hybrid. Each species has the spin that is lowest in ωB97M-V, unless all three other functionals put another lower. PBE0, and r²SCAN more so, tend to spread a hole or an extra electron too widely, which makes such ions too stable. An anion counts only if it holds its electron, in ωB97M-V and at its own structure, since the energy of one that doesn't depends on the basis.", "shared_terms": "Every method's value includes the same spin–orbit shift, from two-component X2C with Boettger's screening, in a split-valence basis, with 30% exact and 70% non-collinear Slater exchange, whose spin part is scaled where a transition metal's spin would otherwise change. In tests that scaling itself lowered a state by up to 0.14 eV (2% of an ionisation energy), and which states had it isn't recorded. The shift can also miss much of a degenerate level's lowering, which matters most in small radicals of heavy metals. Adiabatic values and thresholds are for 0 K, with the same unscaled zero-point energies. Vertical ones have none. An affinity is positive where the anion lies below the neutral.", "neutrals_whose_search_was_refined_in_PBE0-D3(BJ)_in_dft": ["NiF(dmap)", "Ni(dmap)", "NiF", "dmap"]}, "checks_against_measurements": ["On 24 measured vertical ionisation energies of transition metals' compounds (d⁰ and d¹⁰ halides and oxides, metallocenes and two carbonyls), ωB97M-V is off by a mean of 0.22 eV (2.3%), which passes the limit of 5% that was set beforehand, as do its trends. It had no case like this one, so this counts as unchecked.", "On 23 measured adiabatic ionisation energies of transition metals' compounds (small oxides, carbonyls, Cp compounds and three monofluorides), ωB97M-V is off by a mean of 0.22 eV (2.9%), which passes the limit of 5% that was set beforehand, as do its trends. It had no case like this one, so this counts as unchecked.", "On 36 measured adiabatic electron affinities of transition metals' compounds (mostly oxides and carbonyls, with only two halides), ωB97M-V is off by a mean of 0.20 eV (9.8%), which passes the limit of 12% that was set beforehand, as do its trends. It had no case like this one, so this counts as unchecked.", "On 14 measured vertical detachment energies (two thirds of them of metal halides' closed-shell anions), ωB97M-V is off by a mean of 0.13 eV (2.7%), but that is too few to judge. It gave no value for 1 more. Its mean signed error is -2.0%, and its largest is 0.22 eV. Its differences between related molecules are 17% off, and 5 of the 5 that are clearly not zero have the right sign. The other methods' mean errors are PBE0-D3(BJ) 11.1% on 14, r²SCAN-D4 15.0% on 14, B2GP-PLYP-D3(BJ) 5.4% on 14, CCSD(T) 1.2% on 14.", "On 16 measured thresholds of dissociative ionisation (of halomethanes, three hydrides and three carbonyls), ωB97M-V is off by a mean of 0.25 eV (2.1%), which passes the limit of 3% that was set beforehand, as do its trends. It had no case like this one, so this counts as unchecked.", "Vertical affinities and the other thresholds have no check of their own."], "check_of_the_search": "120 of these molecules, of up to 25 atoms, were drawn at random and calculated again from other starts, with twice the search. Of 63 main-group ones, 59 kept their ionisation energies and adiabatic affinity within 0.05 eV (about 0.5% of an ionisation energy), and in 1 a value changed by over 0.2 eV or only one search found the ion. Of 57 with a transition metal, 54 kept their ionisation energies and adiabatic affinity within 0.05 eV (about 0.5% of an ionisation energy), and in none a value changed by over 0.2 eV or only one search found the ion.", "check_in_a_second_code": "Psi4 1.11 repeated ωB97M-V's single points for 56 small molecules drawn at random, from its own first guess and with no search for the electronic state. Of 99 adiabatic ionisation energies and affinities, 88 agree within 0.02 eV (about 0.2% of an ionisation energy, or 1% of an affinity), and 9 differ by over 0.1 eV. In 8 of those Psi4's total energies are the higher, as they would be if it stopped in a higher state. The median difference is 0.3 meV. ", "doubts": ["Some of these results are doubtful; see the notes after them."], "ionisation": {"vertical_ionisation_energy": {"eV": {"ωB97M-V": 8.97, "PBE0-D3(BJ)": 8.67, "r²SCAN-D4": 8.09, "B2GP-PLYP-D3(BJ)": 9.37}, "agreement": "They agree on its sign, and span 1.28 eV (14% of ωB97M-V's).", "of_which_eV": {"spin–orbit": -0.02}}, "adiabatic_ionisation_energy": {"eV": {"ωB97M-V": 8.46, "PBE0-D3(BJ)": 8.25, "r²SCAN-D4": 7.7, "B2GP-PLYP-D3(BJ)": 8.91}, "agreement": "They agree on its sign, and span 1.21 eV (14% of ωB97M-V's).", "of_which_eV": {"zero-point": 0.06, "spin–orbit": 0.0}}, "the_ion's_relaxation_from_the_neutral's_structure_in_ωB97M-V_eV": -0.58, "the_orbital_that_is_emptied_in_ωB97M-V": {"percent_on": {"O 2p": 30, "N 2p": 25, "Ni 3d": 24, "H 1s": 6, "C 2p": 4}, "rms_radius_Å": 1.8, "without_that_electron_it_is_a": "doublet"}}, "attachment": {"vertical_electron_affinity": {"eV": {"ωB97M-V": 0.48, "PBE0-D3(BJ)": 0.4, "r²SCAN-D4": 0.51, "B2GP-PLYP-D3(BJ)": -0.33}, "agreement": "They disagree on its sign, and span 0.84 eV (175% of ωB97M-V's).", "of_which_eV": {"spin–orbit": 0.0}}, "adiabatic_electron_affinity": {"eV": {"ωB97M-V": 0.81, "PBE0-D3(BJ)": 0.68, "r²SCAN-D4": 0.67, "B2GP-PLYP-D3(BJ)": 0.28}, "agreement": "They agree on its sign, and span 0.53 eV (65% of ωB97M-V's).", "of_which_eV": {"zero-point": 0.09, "spin–orbit": 0.0}}, "anion's_vertical_detachment_energy": {"eV": {"ωB97M-V": 1.12, "PBE0-D3(BJ)": 1.01, "r²SCAN-D4": 1.03, "B2GP-PLYP-D3(BJ)": 0.62}, "agreement": "They agree on its sign, and span 0.50 eV (45% of ωB97M-V's).", "of_which_eV": {"spin–orbit": 0.0}}, "the_ion's_relaxation_from_the_neutral's_structure_in_ωB97M-V_eV": -0.23, "the_extra_electron's_orbital_in_the_relaxed_anion_in_ωB97M-V": {"percent_on": {"Ni 3d": 89, "O 2p": 6}, "rms_radius_Å": 1.0, "without_that_electron_it_is_a": "triplet"}}, "breaking": {"a_threshold_is": "The least energy that an electron has to bring, for two parts at rest in their lowest forms. An ion can appear later than that, since no barrier or rate of breaking is calculated, and attachment happens only at the molecule's resonances, which aren't calculated either. A negative threshold means that the step gives out energy. To break a bond into neutrals or an ion pair, an electron usually has to excite the molecule first, which can take several eV more than the energy given. Only the breaks that are listed were calculated, and another, such as one within a ligand or the loss of H2 or HX, may need less.", "breaks": [{"parts": [{"species": "Ni(dmap)", "name": "(1-dimethylamino-2-propoxo)nickel", "spins": {"Ni(dmap)": "doublet", "Ni(dmap)⁺": "triplet", "Ni(dmap)⁻": "triplet"}, "in_ωB97M-V_eV": {"adiabatic ionisation energy": 6.43, "adiabatic electron affinity": 0.26}}, {"species": "F", "name": "fluorine atom", "spins": {"F": "doublet", "F⁺": "triplet", "F⁻": "singlet"}, "in_ωB97M-V_eV": {"adiabatic ionisation energy": 17.43, "adiabatic electron affinity": 3.34}}], "thresholds": [{"bond dissociation energy at 0 K": "NiF(dmap) → Ni(dmap) + F", "eV": {"ωB97M-V": 5.28, "PBE0-D3(BJ)": 5.27, "r²SCAN-D4": 5.51, "B2GP-PLYP-D3(BJ)": 5.93}, "agreement": "They agree on its sign, and span 0.66 eV (13% of ωB97M-V's).", "of_which_eV": {"zero-point": -0.08, "spin–orbit": 0.0}}, {"dissociative ionisation": "e⁻ + NiF(dmap) → Ni(dmap)⁺ + F + 2 e⁻", "eV": {"ωB97M-V": 11.71, "PBE0-D3(BJ)": 11.54, "r²SCAN-D4": 11.67, "B2GP-PLYP-D3(BJ)": 11.74}, "agreement": "They agree on its sign, and span 0.20 eV (2% of ωB97M-V's).", "of_which_eV": {"zero-point": -0.04, "spin–orbit": 0.0}, "dissociation_energy_of_NiF(dmap)⁺_into_these_in_ωB97M-V_eV": 3.25}, {"dissociative ionisation": "e⁻ + NiF(dmap) → Ni(dmap) + F⁺ + 2 e⁻", "eV": {"ωB97M-V": 22.71, "PBE0-D3(BJ)": 22.7, "r²SCAN-D4": 23.04, "B2GP-PLYP-D3(BJ)": 23.3}, "agreement": "They agree on its sign, and span 0.60 eV (3% of ωB97M-V's).", "of_which_eV": {"zero-point": -0.08, "spin–orbit": 0.0}, "dissociation_energy_of_NiF(dmap)⁺_into_these_in_ωB97M-V_eV": 14.25}, {"dissociative attachment": "e⁻ + NiF(dmap) → Ni(dmap)⁻ + F", "eV": {"ωB97M-V": 5.02, "PBE0-D3(BJ)": 4.88, "r²SCAN-D4": 5.02, "B2GP-PLYP-D3(BJ)": 5.41}, "agreement": "They agree on its sign, and span 0.53 eV (11% of ωB97M-V's).", "of_which_eV": {"zero-point": -0.13, "spin–orbit": 0.0}, "dissociation_energy_of_NiF(dmap)⁻_into_these_in_ωB97M-V_eV": 5.83}, {"dissociative attachment": "e⁻ + NiF(dmap) → Ni(dmap) + F⁻", "eV": {"ωB97M-V": 1.95, "PBE0-D3(BJ)": 2.05, "r²SCAN-D4": 2.23, "B2GP-PLYP-D3(BJ)": 2.58}, "agreement": "They agree on its sign, and span 0.63 eV (32% of ωB97M-V's).", "of_which_eV": {"zero-point": -0.08, "spin–orbit": 0.0}, "dissociation_energy_of_NiF(dmap)⁻_into_these_in_ωB97M-V_eV": 2.75}, {"ion pair": "e⁻ + NiF(dmap) → Ni(dmap)⁺ + F⁻ + e⁻", "eV": {"ωB97M-V": 8.37, "PBE0-D3(BJ)": 8.32, "r²SCAN-D4": 8.39, "B2GP-PLYP-D3(BJ)": 8.39}, "agreement": "They agree on its sign, and span 0.07 eV (1% of ωB97M-V's).", "of_which_eV": {"zero-point": -0.04, "spin–orbit": 0.0}}]}, {"parts": [{"species": "NiF", "name": "nickel monofluoride", "spins": {"NiF": "doublet", "NiF⁺": "triplet", "NiF⁻": "triplet"}, "in_ωB97M-V_eV": {"adiabatic ionisation energy": 9.22, "adiabatic electron affinity": 1.43}}, {"species": "dmap", "name": "1-dimethylamino-2-propoxyl radical", "spins": {"dmap": "doublet", "dmap⁺": "singlet", "dmap⁻": "singlet"}, "in_ωB97M-V_eV": {"adiabatic ionisation energy, to dmap⁺ (rearranged)": 4.3, "adiabatic electron affinity": 1.8}, "notes": ["dmap⁺ has 1 stretched or broken C–H bond (2.26 Å) and 1 new N–H contact at a bonding distance (1.04 Å).", "In the search's def2-SVP, the lowest form with the neutral's bonds is a triplet 3.4 eV higher, which may not be a minimum."]}], "thresholds": [{"bond dissociation energy at 0 K": "NiF(dmap) → NiF + dmap", "eV": {"ωB97M-V": 4.54, "PBE0-D3(BJ)": 4.54, "r²SCAN-D4": 4.68, "B2GP-PLYP-D3(BJ)": 4.39}, "agreement": "They agree on its sign, and span 0.29 eV (6% of ωB97M-V's).", "of_which_eV": {"zero-point": -0.15, "spin–orbit": -0.04}}, {"dissociative ionisation": "e⁻ + NiF(dmap) → NiF⁺ + dmap + 2 e⁻", "eV": {"ωB97M-V": 13.77, "PBE0-D3(BJ)": 13.64, "r²SCAN-D4": 13.83, "B2GP-PLYP-D3(BJ)": 14.0}, "agreement": "They agree on its sign, and span 0.36 eV (3% of ωB97M-V's).", "of_which_eV": {"zero-point": -0.14, "spin–orbit": -0.01}, "dissociation_energy_of_NiF(dmap)⁺_into_these_in_ωB97M-V_eV": 5.3}, {"dissociative ionisation": "e⁻ + NiF(dmap) → NiF + dmap⁺ (rearranged) + 2 e⁻", "eV": {"ωB97M-V": 8.84, "PBE0-D3(BJ)": 9.0, "r²SCAN-D4": 9.3, "B2GP-PLYP-D3(BJ)": 8.56}, "agreement": "They agree on its sign, and span 0.74 eV (8% of ωB97M-V's).", "of_which_eV": {"zero-point": -0.02, "spin–orbit": -0.04}, "dissociation_energy_of_NiF(dmap)⁺_into_these_in_ωB97M-V_eV": 0.38}, {"dissociative attachment": "e⁻ + NiF(dmap) → NiF⁻ + dmap", "eV": {"ωB97M-V": 3.11, "PBE0-D3(BJ)": 3.02, "r²SCAN-D4": 3.04, "B2GP-PLYP-D3(BJ)": 3.43}, "agreement": "They agree on its sign, and span 0.41 eV (13% of ωB97M-V's).", "of_which_eV": {"zero-point": -0.16, "spin–orbit": -0.02}, "dissociation_energy_of_NiF(dmap)⁻_into_these_in_ωB97M-V_eV": 3.92}, {"dissociative attachment": "e⁻ + NiF(dmap) → NiF + dmap⁻", "eV": {"ωB97M-V": 2.75, "PBE0-D3(BJ)": 2.92, "r²SCAN-D4": 3.11, "B2GP-PLYP-D3(BJ)": 2.5}, "agreement": "They agree on its sign, and span 0.61 eV (22% of ωB97M-V's).", "of_which_eV": {"zero-point": -0.2, "spin–orbit": -0.04}, "dissociation_energy_of_NiF(dmap)⁻_into_these_in_ωB97M-V_eV": 3.55}, {"ion pair": "e⁻ + NiF(dmap) → NiF⁻ + dmap⁺ (rearranged) + e⁻", "eV": {"ωB97M-V": 7.41, "PBE0-D3(BJ)": 7.48, "r²SCAN-D4": 7.67, "B2GP-PLYP-D3(BJ)": 7.6}, "agreement": "They agree on its sign, and span 0.26 eV (4% of ωB97M-V's).", "of_which_eV": {"zero-point": -0.03, "spin–orbit": -0.02}}]}], "notes": ["In ωB97M-V the lowest dissociative ionisation here is e⁻ + NiF(dmap) → NiF + dmap⁺ (rearranged) + 2 e⁻, at 8.84 eV. It's the lowest in the other methods too.", "Of the thresholds given, the lowest whose ion keeps its own bonds is e⁻ + NiF(dmap) → Ni(dmap)⁺ + F + 2 e⁻, at 11.71 eV.", "In ωB97M-V the lowest dissociative attachment here is e⁻ + NiF(dmap) → Ni(dmap) + F⁻, at 1.95 eV. Another is lower in B2GP-PLYP-D3(BJ)."]}, "structures": [{"species": "NiF(dmap)", "spin": "triplet", "⟨S²⟩_in_ωB97M-V": 2.01, "spins_relaxed": ["singlet", "triplet"], "electronic_energies_of_other_low_spins_over_this_one_eV": {"singlet": {"ωB97M-V": 0.42, "PBE0-D3(BJ)": 0.4, "r²SCAN-D4": 0.4, "B2GP-PLYP-D3(BJ)": 0.5, "note": "This is a mixture of spins (⟨S²⟩ is 0.75 in ωB97M-V), so the pure singlet's gap may differ much."}}, "in_ωB97X-D3(BJ)": {"parts": [{"part": "Ni", "count": 1, "Hirshfeld_charge_e": 0.4, "Hirshfeld_spin": 1.65}, {"part": "F", "count": 1, "distances_Å": {"Ni–F": 1.782}, "Hirshfeld_charge_e": -0.38, "Hirshfeld_spin": 0.09}, {"part": "dmap", "count": 1, "distances_Å": {"Ni–O": 1.789, "Ni–N": 2.062}, "Hirshfeld_charge_e": -0.02, "Hirshfeld_spin": 0.27}], "angles_degrees": {"F–Ni–N": [104], "F–Ni–O": [168], "N–Ni–O": [88]}, "zero_point_energy_eV": 4.797, "atoms_Å": "Ni 0.000 0.000 0.000; F 0.976 1.420 -0.451; O -1.270 -1.218 0.320; C -0.866 -2.320 1.093; C -1.598 -3.583 0.654; C 0.655 -2.497 0.973; N 1.321 -1.180 1.056; C 1.367 -0.667 2.432; C 2.664 -1.188 0.466; H -1.119 -2.130 2.157; H -1.296 -4.455 1.257; H -2.683 -3.441 0.762; H -1.385 -3.794 -0.406; H 1.060 -3.193 1.732; H 0.877 -2.909 -0.024; H 1.778 0.352 2.422; H 1.999 -1.309 3.073; H 0.353 -0.632 2.853; H 3.346 -1.850 1.031; H 3.059 -0.162 0.464; H 2.606 -1.536 -0.575"}}, {"species": "NiF(dmap)⁺", "spin": "doublet", "⟨S²⟩_in_ωB97M-V": 0.78, "spins_relaxed": ["doublet", "quartet"], "electronic_energies_of_other_low_spins_over_this_one_eV": {"quartet": {"ωB97M-V": 0.48, "PBE0-D3(BJ)": 0.48, "r²SCAN-D4": 0.88, "B2GP-PLYP-D3(BJ)": 0.14}}, "starts_relaxed": {"by the learned potential": 44, "by DFT": 4}, "in_ωB97X-D3(BJ)": {"parts": [{"part": "Ni", "count": 1, "Hirshfeld_charge_e": 0.56, "Hirshfeld_spin": 0.72}, {"part": "F", "count": 1, "distances_Å": {"Ni–F": 1.708}, "Hirshfeld_charge_e": -0.25, "Hirshfeld_spin": 0.07}, {"part": "dmap", "count": 1, "distances_Å": {"Ni–O": 1.681, "Ni–N": 1.865}, "Hirshfeld_charge_e": 0.68, "Hirshfeld_spin": 0.21}], "angles_degrees": {"F–Ni–N": [98], "F–Ni–O": [171], "N–Ni–O": [90]}, "zero_point_energy_eV": 4.853, "atoms_Å": "Ni 0.000 0.000 0.000; F 1.032 1.333 -0.273; O -1.210 -1.140 0.248; C -0.897 -2.301 1.036; C -1.689 -3.498 0.543; C 0.609 -2.451 0.911; N 1.206 -1.067 0.940; C 1.276 -0.502 2.317; C 2.549 -1.047 0.298; H -1.189 -2.064 2.075; H -1.467 -4.379 1.164; H -2.766 -3.290 0.614; H -1.441 -3.727 -0.504; H 1.077 -3.062 1.698; H 0.855 -2.884 -0.069; H 1.635 0.533 2.258; H 1.980 -1.109 2.907; H 0.285 -0.529 2.787; H 3.194 -1.756 0.841; H 2.963 -0.034 0.351; H 2.460 -1.358 -0.750"}}, {"species": "NiF(dmap)⁻", "spin": "doublet", "⟨S²⟩_in_ωB97M-V": 0.76, "spins_relaxed": ["doublet", "quartet"], "starts_relaxed": {"by the learned potential": 24, "by DFT": 3}, "in_ωB97X-D3(BJ)": {"parts": [{"part": "Ni", "count": 1, "Hirshfeld_charge_e": -0.03, "Hirshfeld_spin": 0.94}, {"part": "F", "count": 1, "distances_Å": {"Ni–F": 1.888}, "Hirshfeld_charge_e": -0.48, "Hirshfeld_spin": 0.01}, {"part": "dmap", "count": 1, "distances_Å": {"Ni–O": 1.942, "Ni–N": 2.142}, "Hirshfeld_charge_e": -0.49, "Hirshfeld_spin": 0.04}], "angles_degrees": {"F–Ni–N": [103], "F–Ni–O": [171], "N–Ni–O": [86]}, "zero_point_energy_eV": 4.705, "atoms_Å": "Ni 0.000 0.000 0.000; F 1.060 1.538 -0.275; O -1.319 -1.417 0.150; C -0.909 -2.408 1.002; C -1.613 -3.742 0.704; C 0.621 -2.614 0.916; N 1.317 -1.332 1.039; C 1.384 -0.849 2.410; C 2.632 -1.316 0.418; H -1.142 -2.170 2.077; H -1.303 -4.548 1.396; H -2.703 -3.606 0.788; H -1.393 -4.055 -0.332; H 0.991 -3.346 1.671; H 0.842 -3.012 -0.088; H 1.788 0.174 2.409; H 2.026 -1.501 3.045; H 0.375 -0.816 2.842; H 3.355 -1.977 0.947; H 3.008 -0.281 0.412; H 2.545 -1.644 -0.628"}}], "notes_on_the_results": {"doubts": ["The double hybrid lies 0.72 eV outside the other functionals' range for the vertical electron affinity. Either side may be wrong, as where one determinant describes a species badly.", "In the reference determinant of B2GP-PLYP-D3(BJ), NiF(dmap)⁺ is a mixture of spins (⟨S²⟩ is 1.41, against 0.75 for a pure doublet), which makes B2GP-PLYP-D3(BJ) less sure.", "In the reference determinant of B2GP-PLYP-D3(BJ), NiF(dmap)⁻ is a mixture of spins (⟨S²⟩ is 1.42, against 0.75 for a pure doublet), which makes B2GP-PLYP-D3(BJ) less sure.", "In B2GP-PLYP-D3(BJ), NiF(dmap)⁻ slid away from the electronic state that it started in.", "In the reference determinant of B2GP-PLYP-D3(BJ), Ni(dmap) is a mixture of spins (⟨S²⟩ is 1.64, against 0.75 for a pure doublet), which makes B2GP-PLYP-D3(BJ) less sure.", "In B2GP-PLYP-D3(BJ), Ni(dmap) slid away from the electronic state that it started in.", "The methods disagree on the spin of Ni(dmap)⁻: the singlet is lower in B2GP-PLYP-D3(BJ), by up to 0.66 eV. The relaxed Ni(dmap)⁻ is taken as the triplet in every method.", "In B2GP-PLYP-D3(BJ), Ni(dmap)⁻ slid away from the electronic state that it started in.", "In r²SCAN-D4, NiF slid away from the electronic state that it started in.", "The methods disagree on the spin of NiF⁻: the singlet is lower in B2GP-PLYP-D3(BJ), by up to 0.20 eV. The relaxed NiF⁻ is taken as the triplet in every method.", "In ωB97M-V, NiF⁻ slid away from the electronic state that it started in.", "In ωB97M-V, NiF(dmap)⁺ at the neutral's structure is a mixture of spins (⟨S²⟩ is 1.09, against 0.75 for a pure doublet), and no energy is corrected for that.", "In B2GP-PLYP-D3(BJ), NiF(dmap)⁺ at the neutral's structure slid away from the electronic state that it started in.", "In the reference determinant of B2GP-PLYP-D3(BJ), NiF(dmap)⁻ at the neutral's structure is a mixture of spins (⟨S²⟩ is 1.61, against 0.75 for a pure doublet), which makes B2GP-PLYP-D3(BJ) less sure.", "In B2GP-PLYP-D3(BJ), NiF(dmap)⁻ at the neutral's structure slid away from the electronic state that it started in."]}, "run_times": ["ωB97X-D3(BJ) relaxations of a neutral species, with its vibrations, and its single points in four functionals and with spin–orbit coupling, and its ions at that structure, its Hartree–Fock orbitals and its dipole in small fields, in PySCF, 3 runs (19 to 21 atoms): 1,452 to 4,049 s each on 8 vCPUs (AMD EPYC).", "search over the ions' shapes, conformers and spins, with the learned potential OrbMol-v2, 3 runs (19 to 21 atoms): 93 to 360 s each on 4 vCPUs (AMD EPYC).", "ωB97X-D3(BJ) relaxations of a cation, with its vibrations, and its single points in four functionals and with spin–orbit coupling, in PySCF, 3 runs (19 to 21 atoms): 939 to 2,906 s each on 8 vCPUs (AMD EPYC).", "ωB97X-D3(BJ) relaxations of an anion, with its vibrations, and its single points in four functionals and with spin–orbit coupling, in PySCF, 3 runs (19 to 21 atoms): 737 to 3,163 s each on 8 vCPUs (AMD EPYC).", "ωB97X-D3(BJ) relaxations of a neutral species, with its vibrations, and its single points in four functionals and with spin–orbit coupling, and its ions at that structure, its Hartree–Fock orbitals and its dipole in small fields, in PySCF, 2 runs (1 to 2 atoms): 14 to 237 s each on 4 vCPUs (AMD EPYC, Intel Xeon).", "ωB97X-D3(BJ) relaxations of a cation, with its vibrations, and its single points in four functionals and with spin–orbit coupling, in PySCF, 2 runs (1 to 2 atoms): 10 to 255 s each on 4 vCPUs (AMD EPYC, Intel Xeon).", "ωB97X-D3(BJ) relaxations of an anion, with its vibrations, and its single points in four functionals and with spin–orbit coupling, in PySCF, 2 runs (1 to 2 atoms): 13 to 300 s each on 4 vCPUs (AMD EPYC)."]}